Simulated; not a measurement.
{"formula": "Sc2MgAg3", "space_group": "P4/mmm", "property": "optical response and colour of a metal", "method": {"name": "r²SCAN", "program": "dft", "known_error": "In our tests on 21 metals, its reflectance near 633 nm missed the measured one by 4 percentage points in the median, but by 19 to 28 in copper, TiN and AuAl₂, and in an earlier test by 38 in VN."}, "notes": ["The spectrum is that of independent particles, without local fields or spin–orbit coupling. The free electrons' damping isn't calculated, but taken as 0.1 eV. The transitions between bands are smeared by 0.1 eV, and their lifetimes, which would smooth peaks and dips, are left out.", "A reflectance is a flat surface's at normal incidence, and the colour is that of its mirror reflection in daylight. They and ε are means over polarisations. The film is free-standing and has that mean ε, and the sunlight is AM1.5G. The sphere is far smaller than the wavelength, and a value for a range is a mean over photon energy.", "r²SCAN puts the filled d bands of Ag too high, so any transitions from them begin too low, in a true metal by some tenths of an eV.", "The lowest plasmon is taken as the first energy at which ε₁ rises through zero with an ε₂ under 2, or under 5 if that zero is sharp. The strongest peak of energy loss can lie far higher. Over 8 eV ε₁ often grazes zero, so the plasmon can be many eV wide, and another zero could have counted. Its energy hasn't been tested against measurement."], "structure": {"cell": {"a": 3.381, "c": 10.161}, "sites": [["Sc", "2g", 0, 0, 0.33], ["Mg", "1a", 0, 0, 0], ["Ag", "1d", 0.5, 0.5, 0.5], ["Ag", "2h", 0.5, 0.5, 0.1622]], "relaxed_in": "r²SCAN", "starting_structure": "a calculated one from the Alexandria database"}, "values": {"unscreened_plasma_energy_of_free_electrons_eV": 5.15, "polarisation_of_plasmon_and_onset": "none, as they are those of the mean ε", "lowest_plasmon_eV": 10.92, "interband_onset_eV": null, "reflectance_percent": {"450 nm": 46, "550 nm": 52, "633 nm": 54, "650 nm": 55}, "permittivity_at_633_nm": {"ε1": -3.6, "ε2": 11}, "interband_ε2": {"0.5 eV": 56, "0.75 eV": 36, "1 eV": 18, "1.25 eV": 13, "1.5 eV": 13, "2 eV": 10, "3 eV": 8.5, "5 eV": 5.5}, "plasmonic_quality_−ε1/ε2_at_633_nm": 0.34, "colour_CIELAB": {"L*": 77, "a*": -2, "b*": 6, "C*": 6}, "sunlight_absorbed_by_an_opaque_piece_percent": 37, "daylight_through_a_10_nm_film_percent": 36, "width_of_hyperbolic_range_eV": 0.0, "absorption_of_a_small_sphere_in_water_um2_per_um3": {"400 to 700 nm": 26, "700 to 1350 nm": 7.1}, "mean_interband_ε2_from_800_to_2500_nm": 25}, "ground_state": {"method": "r²SCAN", "program": "dft", "energy_above_hull_meV_per_atom": 16, "magnetic_order": "none"}, "notes_on_the_results": {"notes": ["The free electrons' plasma energy is 5.15 eV (5.2 across c and 5.1 along c). The mean ε₁ first rises through zero at 4.36 eV, but with an ε₂ of 5.3 that is too damped to count as a plasmon. The lowest zero that is sharp, or has little loss, is the plasmon at 10.92 eV.", "Up to 8 eV, the mean ε₂ of the transitions between bands has a local peak of 7.2 at 5.6 eV. It is already over 1 at 0.3 eV, the lowest energy that is looked at, so no onset is given. A clear window, in which it stays under 1 just above the plasmon, is looked for only where the plasmon lies under 5 eV.", "At 633 nm, by axis, ε is −2.2 + 12i across c and −6.4 + 7.5i along c. Depending on the polarisation, it reflects 50% across c and 61% along c, a contrast of 11 points.", "The absorption of a small sphere of it in water has no strong, clear peak between 0.5 and 5 eV, but rises to 63 μm² per μm³ by 5 eV. The sphere's plasmon needs ε₁ near −3.5 and a small ε₂.", "From 2.66 eV to 3.28 eV, ε₁ is negative for one polarisation and positive for another, and that is the widest of several such stretches. But to count as hyperbolic it has to be larger in size than ε₂ in both, and no such range is 0.05 eV wide. Within that stretch it comes nearest at 3.00 eV, where ε is −3.0 + 9.0i across c and 1.3 + 7.7i along c."]}, "run_times": {"this_property": ["r²SCAN single point with independent-particle optics (6 atoms, 486 k-points, 91 bands, k·p interpolation between the k-points): 51 s on 4 vCPUs (AMD EPYC)."]}}